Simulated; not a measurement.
{"formula": "CoPt2", "space_group": "I4/mmm", "property": "magnetocrystalline anisotropy and orbital moments", "method": {"name": "r²SCAN with spin–orbit coupling, by second variation with a local stand-in for r²SCAN's exchange–correlation kernel in the spins' response", "program": "dft", "known_error": "On 20 ferromagnetic metals in our tests, given their measured structures and orders, it had the measured easy direction for 15 and the anisotropy constant within a factor of two for 10, but another order can reverse its sign."}, "notes": ["Orbital moments are means over a site's atoms, within atomic spheres, in second variation, and positive where parallel to the atom's spin.", "With so heavy an element, second variation can be a third off a self-consistent result.", "The finest k-mesh has 30,375 points, with 37 empty bands and a smearing of 0.1 eV.", "The anisotropy is for 0 K, and includes the dipolar energy. We haven't tested the orbital moments against measurements.", "The remaining notes are on the crystal's structure and ground state.", "r²SCAN can give a metal moments that are too large, or that the real one lacks, and can choose the wrong order."], "caution": "Some of these results are doubtful; see the notes after them.", "values": {"anisotropy_constant_MJ_per_m3": -2.0, "anisotropy_energy_meV_per_magnetic_atom": -0.53, "easy_plane_at_right_angles_to": "c", "direction_is_clear_of_the_k_point_error": true, "field_that_turns_it_out_of_the_plane_T": 6.6, "spin_magnetisation_T": 0.77, "orbital_moments_μB": {"spins along c": {"Co": 0.07, "Pt": 0.057}, "spins along a": {"Co": 0.017, "Pt": 0.058}}}, "structure": {"cell": {"a": 2.712, "c": 11.438}, "sites": [["Co", "2a", 0, 0, 0], ["Pt", "4e", 0, 0, 0.3426]], "relaxed_in": "r²SCAN", "starting_structure": "a calculated one from the Alexandria database"}, "ground_state": {"method": "r²SCAN", "program": "dft", "energy_above_hull_meV_per_atom": 0, "magnetic_order": "ferromagnetic"}, "notes_on_the_results": {"notes": ["Spin–orbit coupling is added to the collinear state by second variation. In r²SCAN the spin moments within atomic spheres are Co 2.25, Pt 0.32 μB. The magnetic atoms are taken to be those of Co.", "The spins lie in the plane at right angles to c. Along c they cost 0.53 meV per magnetic atom more, so K = −2.00 MJ/m³, to within about 0.46 from the k-points and their smearing.", "In meV per magnetic atom, the energy along a less that along c is made of −0.48 from spin–orbit coupling in second variation and −0.05 from the dipolar fields of every atom's moment (without a sample's shape). Half the change in each element's spin–orbit energy is Co +0.43, Pt −0.63. That splits what two elements cause together equally between them, and would add up to the first part if second order were exact. Here the shares add up to −0.19, which is far from it, so they are at best a rough guide to which element causes the anisotropy.", "As a magnet it has no easy axis, and so no magnetic hardness."]}, "run_times": {"this_property": ["r²SCAN single point with force-theorem magnetic anisotropy, 2 runs (3 atoms, 1,125 k-points, spin-polarised): 25 s and 48 s (9,000-point k-mesh for the non-self-consistent bands) on 4 vCPUs (AMD EPYC).", "r²SCAN single point with force-theorem magnetic anisotropy (3 atoms, 1,125 k-points, 30,375-point k-mesh for the non-self-consistent bands, spin-polarised): 59 s on 16 vCPUs (AMD EPYC).", "pymatgen, Ewald sums of magnetic dipoles: 1 s on 4 vCPUs (AMD EPYC).", "Together these used 21 vCPU-minutes."]}}